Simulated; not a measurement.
{"formula": "AgCoO2", "space_group": "P6_3/mmc", "property": "point defect", "of": {"defect": "N on O's site"}, "method": {"name": "r²SCAN supercell at one k-point, searched from several starting structures in PBEsol, corrected for its size, and set against HSE06's band edges", "program": "VASP 6.6.1, with our DFT code for the band edges and the permittivity, and pydefect 0.10.1 for the correction", "known_error": "Twenty-four acceptors' levels were 0.26 eV from measured ones on average, and mostly too deep; formation energies were 0.5 eV off for Schottky and Frenkel pairs, nearly all in halides, and a like calculation of neutral oxygen vacancies was 0.8 eV off."}, "notes": ["Charges from +1 to −1 were calculated, in a supercell of 96 atoms whose images lie 9.9 Å apart. There, at one mean-value k-point, away from Γ, VASP relaxed eight defect structures with PBEsol, and then, with r²SCAN, the best at each charge that the defect held. A relaxation stops, often at its first step in the second functional, once it is predicted to gain under 4 meV more in the first or 8 meV in the second, and that gain is counted. One that runs out of steps may have up to 50 meV left. The size correction (after Kumagai and Oba) uses a static permittivity of 11.3 to 13.0 by axis.", "N₂ and O₂ are taken as no richer than at 1000 K and 1 bar, and all else is at 0 K.", "Only the nearest neighbours are listed, so longer bonds may be left out. The host's Co may turn high-spin beside a defect, which wasn't sought, so lower states may have been missed. HSE06 may make the gap of a non-magnetic compound of Co far too wide, as it does pyrite's by over 1 eV, so levels may lie nearer one edge or both than is given. The edges' error also passes into the formation energies of charged states, and of those with a shallow or localised carrier.", "The remaining notes are on the crystal's structure and ground state.", "r²SCAN puts Cu's and Ag's filled d levels too high, so such a compound's gap is typically 0.8 to 1.5 eV too narrow, and can close."], "caution": "Some of these results are doubtful; see the notes after them.", "structure": {"cell": {"a": 2.859, "c": 12.282}, "sites": [["Ag", "2c", "1/3", "2/3", 0.25], ["Co", "2a", 0, 0, 0], ["O", "4f", "1/3", "2/3", 0.0778]], "relaxed_in": "r²SCAN", "starting_structure": "a calculated one from the Materials Project"}, "values": {"host_band_gap_eV": 2.76, "stable_charges": null, "transition_levels": [{"charges": "0/-1", "above_valence_band_eV": null, "below_conduction_band_eV": null}], "formation_energy_with_fermi_level_at_valence_band_top_eV": {"0": null, "-1": 4.65}, "formation_energy_with_fermi_level_in_mid_gap_eV": null, "growth_for_these_energies": {"favours_the_defect": "most", "chemical_potentials_from_elements_at_0_K_eV": {"N": -1.03, "O": -1.21}, "in_equilibrium_with": ["elemental Ag", "N₂ gas at 1000 K and 1 bar", "solid Co₃O₄ from the Materials Project"]}, "unpaired_electrons": {"0": 1, "-1": 0}}, "ground_state": {"method": "r²SCAN", "program": "our DFT code", "energy_above_hull_meV_per_atom": 0, "magnetic_order": "none"}, "notes_on_the_results": {"notes": ["Aligned by the mean electrostatic potential, HSE06's valence-band top lies 1.18 eV below r²SCAN's, and its conduction-band bottom 0.53 eV above r²SCAN's, whose gap is 1.06 eV with the supercell's settings. Unless it is said below, a deep level stays put while those edges move, so its depth changes by that edge's shift.", "At a charge of −1, it has 3 Co at 1.87 Å and 1 Ag at 2.06 Å, where O had 3 Co at 1.91 Å and 1 Ag at 2.12 Å. At a charge of 0, with one unpaired electron and 65% of the atoms' spin on three Co and one N, it has 3 Co at 1.85 Å and 1 Ag at 2.11 Å, where O had 3 Co at 1.91 Å and 1 Ag at 2.12 Å.", "The following capture's numbers are only for information, and aren't settled, since the energy of one of its two charges isn't. At a charge of −1 the defect can capture a hole from the valence-band top, which frees 1.59 eV. The atoms then move, by 0.6 amu^½ Å in mass-weighted distance, and give 0.08 eV to phonons, so the emission peaks at 1.51 eV. Of that relaxation, 0.03 eV is the correction for the cell's size, mostly for the ions' polarisation beyond it. The motion and its forces are only those within the cell. They relax too little within the cell for the phonons' energy to be told from noise, but by a classical estimate the band is 0.15 eV wide at half its height at 300 K. As it came, that energy is 65 meV, for a Huang–Rhys factor of 1.3, which is only for information. The two states' parabolas cross 6.8 eV up, which is the classical barrier to capture without light. Any error in HSE06's gap passes into these energies. With so little relaxation the barrier can't be told from noise either. In our tests in GaN, this method's emission peaks were 0.15 to 0.9 eV too low.", "This method gives each carrier all of its band edge's move from r²SCAN to HSE06, or none of it, though a carrier may really take a part. Carriers that several atoms near the defect share are given none, which may leave the calculated state too low at a charge of 0. Carriers in a wide orbital are given all of it, which raises the calculated state by 2.4 eV at a charge of +1, and may be too much. So the energy at a charge of +1 or 0 turns on that, and isn't settled. That leaves the list of stable charges and the level (0/−1) unsettled.", "These numbers aren't settled, and are only for information. The charges that came out stable are 0 and −1. With the Fermi level at the valence-band top, the formation energy came out at 4.33 eV at a charge of +1 and 3.06 eV at 0. Counted from the valence-band top, the runs put the level (0/−1) at 1.59 eV. In mid-gap the formation energy came out at 3.06 eV."]}, "run_times": {"this_property": ["Our DFT code, r²SCAN single point (8 atoms, 128 k-points): 3 s on 4 vCPUs (AMD EPYC 9R45).", "Our DFT code, HSE06 single point with band energies (8 atoms, 300 k-points, bands at 4 k-points): 50 s on 16 vCPUs (Intel Xeon).", "Our DFT code, r²SCAN single point with band energies (8 atoms, 300 k-points, bands at 4 k-points): 6 s on 4 vCPUs (Intel Xeon).", "Our DFT code, r²SCAN DFPT Γ-point phonons, permittivity and Born charges with their ground state (8 atoms, 363 k-points, further k-points of its own for the field's response): 21 s on 16 vCPUs (AMD EPYC).", "pydefect, finite-size charge corrections, 10 runs: 2 to 3 s each on 4 vCPUs, summing to 26 s.", "Its runs, timed or not, include those on the perfect crystal, and any on an element, but not those behind its hull of competing phases."]}}